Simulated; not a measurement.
{"formula": "ScInS3", "space_group": "Cmc2_1", "property": "point defect", "of": {"defect": "Dy on In's site"}, "method": {"name": "r²SCAN+rVV10 supercell at one k-point, searched from several starting structures in PBEsol, corrected for its size, and set against HSE06's band edges, with the 4f electrons of Dy held in the core, as many as Dy³⁺ has", "program": "VASP 6.6.1, with our DFT code for the band edges and the permittivity, and pydefect 0.10.1 for the correction", "known_error": "This sort of defect wasn't checked systematically, but donors' levels deeper than 0.1 eV were 0.4 eV from measured ones on average, and anion vacancies' 0.6 eV; any level at which the 4f shell of Dy gains or loses an electron is missing, and so is any charge that needs one; formation energies were 0.5 eV off for Schottky and Frenkel pairs, nearly all in halides, and a like calculation of neutral oxygen vacancies was 0.8 eV off."}, "notes": ["Charges from +2 to −2 were calculated, in a supercell of 50 atoms whose images lie 10.0 Å apart. There, at one mean-value k-point, away from Γ, VASP relaxed 20 defect structures with PBEsol, and then, with r²SCAN+rVV10, the best at each charge that the defect held. A relaxation stops, often at its first step in the second functional, once it is predicted to gain under 4 meV more in the first or 8 meV in the second, and that gain is counted. One that runs out of steps may have up to 50 meV left. The size correction (after Kumagai and Oba) uses a static permittivity of 7.9 to 15.0 by axis.", "An electron that might trap itself beside it wasn't sought. Only the nearest neighbours are listed, so longer bonds may be left out.", "The remaining notes are on the crystal's structure and ground state.", "The gap in r²SCAN+rVV10 is typically 20 to 30% too narrow, by our tests."], "caution": "Some of these results are doubtful; see the notes after them.", "values": {"stable_charges": null, "transition_levels": null, "formation_energy_with_fermi_level_at_valence_band_top_eV": null, "formation_energy_with_fermi_level_in_mid_gap_eV": null}, "structure": {"cell": {"a": 3.87, "b": 19.009, "c": 6.332}, "sites": [["Sc", "4a", 0, 0.1698, 0], ["In", "4a", 0, 0.3897, 0.0615], ["S", "4a", 0, 0.0602, 0.7466], ["S", "4a", 0, 0.2738, 0.2669], ["S", "4a", 0, 0.3924, 0.682]], "relaxed_in": "r²SCAN+rVV10", "starting_structure": "a calculated one from the Alexandria database"}, "ground_state": {"method": "r²SCAN+rVV10", "program": "our DFT code", "energy_above_hull_meV_per_atom": 52, "magnetic_order": "none"}, "notes_on_the_results": {"notes": ["The band edges are HSE06's, by our DFT code, 2.7 eV apart. Aligned by the mean electrostatic potential, HSE06's valence-band top lies 0.35 eV below r²SCAN+rVV10's, and its conduction-band bottom 0.33 eV above r²SCAN+rVV10's, whose gap is 2.00 eV with the supercell's settings. Unless it is said below, a deep level stays put while those edges move, so its depth changes by that edge's shift.", "The defect's levels aren't settled, since at a charge of −2 the whole cell rearranged. Started from the same rearrangement, the perfect supercell gains nothing that matters in PBEsol, so the rearrangement is the defect's own, and reaches too far for this cell.", "The study goes on without counting those runs of the defect, so none of the numbers below is settled. As the Fermi level rises through the gap, the defect's charge goes from +1 to 0, then −1. (+1/0) lies 0.18 eV above the valence-band top and 2.49 eV below the conduction-band bottom: its hole traps itself on a single S (one with 3 Sc neighbours). That comes from the closed shell's own orbital, counted from the band edge, which avoids the self-interaction that spreads such a carrier. This level moves with that edge, so HSE06's shift is no part of its depth. This study doesn't try the perfect crystal, which may trap a hole as deeply by itself. (0/−1) lies 2.48 eV above the valence-band top and 0.19 eV below the conduction-band bottom. At a charge of −1 the electron has a wide orbital made of the band's own states, so that electron's energy is counted from the conduction-band bottom, and moves with it from r²SCAN to HSE06. But one of the defect's orbitals is on the border between those that move with their band edge and those that don't, which leaves its acceptor level (between 2.16 and 2.48 eV above the valence-band top) and its deepest level (between 0.19 and 0.52 eV from the nearer band edge) unsettled.", "At a charge of 0, it has 6 S at 2.60 to 2.89 Å, where In had 4 S at 2.40 to 2.56 Å (of which 1 S is now 4.52 Å away), and lies 1.8 Å off the site. At a charge of −1, with one unpaired electron and 34% of the atoms' spin on one In, it has 6 S at 2.59 to 2.89 Å, where In had 4 S at 2.40 to 2.56 Å (of which 1 S is now 4.67 Å away), and lies 1.8 Å off the site, and one In atom has moved 1.7 Å towards the defect's site. At a charge of +1 the defect has the trapped hole. 51% of its orbital is on one S, with 19% in all on two more S nearby. The first S's 3 bonds to Sc, of 2.48 to 2.54 Å, lengthen by between 0.08 and 0.13 Å. The S moves 0.23 Å out of the plane of those three.", "Formation energy, not settled: 0.54 eV with the Fermi level in mid-gap (0.35 eV at the valence-band top and 0.35 eV at the conduction-band bottom), under the conditions of growth that favour the defect most, with chemical potentials, counted from the elements at 0 K, of −4.57 eV for Dy and −0.38 eV for In, in equilibrium with solid In₂S₃ from the Materials Project and solid Dy₃InS₆ from the Materials Project. These energies put the crystal 52 meV per atom above its competing phases of other formulas, so it is taken as level with them, which narrows the chemical potentials' range or fixes them.", "At a charge of −1 the defect can capture a hole from the valence-band top, which frees 2.48 eV. Its luminescence isn't settled, since its level (0/−1) turns on whether one of its orbitals moves with a band edge, which is in doubt, so these numbers are only for information. The atoms then rearrange, by 17.6 amu^½ Å in mass-weighted distance, and give 0.29 eV to phonons, so the emission peaks at 2.19 eV. Of that relaxation, 0.08 eV is the correction for the cell's size, mostly for the ions' polarisation beyond it. The motion and its forces are only those within the cell. An atom moves by 1.5 Å or more, so that distance is too long if a like site lies nearer. By the forces that set off that motion, the phonons' mean energy is 34 meV, and so the Huang–Rhys factor is 8.5. That makes the band 0.24 eV wide at half its height in the cold, and 0.31 eV at 300 K. The two states' parabolas cross 4.1 eV up, which is the classical barrier to capture without light. Any error in HSE06's gap passes into these energies.", "At a charge of −2 at least one starting structure didn't settle, or rearranged the whole cell, and is left out. The 4f electrons of Dy are held in the core, so any band edge, level or trapping that they would bring is left out.", "These further numbers aren't settled. Another state at a charge of −2 isn't counted, since the whole cell rearranged. If it is counted, then by r²SCAN+rVV10's own states, at +2, 0, −1 and −2, without the trapped one, (−1/−2) lies 0.06 eV below the conduction-band bottom. A carrier in a wide orbital is counted from its band edge there, and moves with it from r²SCAN to HSE06. The energy of so spread an electron depends on the cell. At its one k-point, the perfect crystal's lowest empty level lies 0.14 eV above the conduction-band bottom."]}, "run_times": {"this_property": ["Our DFT code, r²SCAN single point, 2 runs (10 atoms): 6 s (36 k-points) and 12 s (200 k-points) on 4 vCPUs (AMD EPYC).", "Our DFT code, r²SCAN single point with band energies, 2 runs (10 atoms, 36 k-points): 6 s (bands at 14 k-points) and 23 s (bands at 62 k-points) on 4 vCPUs (AMD EPYC).", "Our DFT code, HSE06 single point with band energies (10 atoms, 36 k-points, bands at 1 k-point): 43 s on 16 vCPUs (AMD EPYC).", "Our DFT code, r²SCAN single point with band energies (10 atoms, 135 k-points, bands at 4 k-points): 14 s on 4 vCPUs (AMD EPYC).", "Our DFT code, r²SCAN DFPT Γ-point phonons, permittivity and Born charges with their ground state (10 atoms, 60 k-points, further k-points of its own for the field's response): 54 s on 16 vCPUs (AMD EPYC).", "pydefect, finite-size charge corrections, 30 runs: 2 to 6 s each on 4 vCPUs (AMD EPYC), summing to 91 s.", "Its runs, timed or not, include those on the perfect crystal, and any on an element, but not those behind its hull of competing phases."]}}